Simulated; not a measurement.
{"formula": "Sc2Ti2SbAs", "space_group": "I4mm", "property": "relaxed structure and formation energy", "method": {"name": "r²SCAN", "program": "dft", "known_error": "On compounds other than oxides and halides in our tests, it missed measured formation enthalpies by 0.06 eV per atom and volumes by 1.6% on average. Its competing phases and elements may have used any of our builds. Put on one zero, their energies agreed within 0.13 meV per atom in nine of ten, but about one magnetic run in fifty ended in another state."}, "notes": ["A learned potential took the relaxation's first steps, and DFT finished it. No distortion of lower symmetry was looked for, except any that an order of spins or orbitals brings, so the crystal may be unstable against one.", "The values with spin–orbit coupling rest on a further run, with no atom moved and the spins started along c. All the others leave it out.", "The hull is built from a list of measured and predicted phases of these elements, in the same method. Most of those were relaxed by a learned potential and then loosely by DFT, which in a few left the potential's cell as it was.", "In our tests the cohesive energies of 22 transition metals missed by 0.4 eV per atom on average, and a compound carries its elements' errors in proportion.", "The states at the Fermi level are averaged over about 0.1 eV.", "A label such as Sc1 counts that element's sites, in the structure's order.", "Our list of phases has no other structure of this formula, so none was compared.", "r²SCAN can give a metal moments that are too large, or that the real one lacks, and can choose the wrong order."], "caution": "Some of these results are doubtful; see the notes after them.", "values": {"formation_energy_eV_per_atom": -0.935, "energy_above_hull_meV_per_atom": 33, "cohesive_energy_eV_per_atom": 4.74, "band_gap_eV": 0.0, "states_at_fermi_level_per_eV_per_atom": 0.56, "unenhanced_sommerfeld_coefficient_mJ_per_K2_per_mol_of_atoms": 1.31, "density_g_per_cm3": 5.43, "volume_Å3_per_atom": 19.47, "magnetic_order": "antiferromagnetic", "kind_of_order_is_decided_in_this_method": true, "net_moment_μB_per_formula_unit": 0.0, "formation_energy_with_spin_orbit_eV_per_atom": -0.935, "band_gap_with_spin_orbit_eV": 0.0, "states_at_fermi_level_with_spin_orbit_per_eV_per_atom": 0.56, "dimensions_of_bonding": 3, "is_polar": true, "nearest_neighbours_Å": {"Ti–As": 2.75, "Sc–As": 2.8, "Sc–Sb": 2.87}, "neighbours": {"Sc1": "4 As at 2.84 Å, 1 Sb at 2.94 Å, 4 Ti at 3.18 Å and 4 Sc at 3.56 Å", "Sc2": "1 As at 2.80 Å, 4 Sb at 2.87 Å, 4 Ti at 3.43 Å and 4 Sc at 3.56 Å", "Ti": "2 As at 2.75 Å, 4 Ti at 2.78 Å, 2 Sb at 2.88 Å and 4 Sc (2 at 3.18 and 2 at 3.43 Å)", "Sb": "5 Sc (4 at 2.87 and 1 at 2.94 Å) and 4 Ti at 2.88 Å", "As": "4 Ti at 2.75 Å and 5 Sc (1 at 2.80 and 4 at 2.84 Å)"}, "shortest_distances_of_other_pairs_Å": {"Sb–Sb": 3.94}, "lowest_mixture_of_other_formulas": [{"formula": "ScTiAs", "space_group": "P4/nmm", "share_of_atoms": 0.5, "formation_energy_eV_per_atom": -1.121, "structure_is_from": "Alexandria"}, {"formula": "ScTiSb", "space_group": "P4/nmm", "share_of_atoms": 0.5, "formation_energy_eV_per_atom": -0.815, "structure_is_from": "Alexandria"}], "energy_above_that_mixture_meV_per_atom": 33}, "structure": {"cell": {"a": 3.936, "c": 15.083}, "sites": [["Sc", "2a", 0, 0, 0], ["Sc", "2a", 0, 0, 0.3526], ["Ti", "4b", 0, 0.5, 0.1659], ["Sb", "2a", 0, 0, 0.8053], ["As", "2a", 0, 0, 0.5385]], "relaxed_in": "r²SCAN", "before_relaxation": {"source": "a calculated one from the Open Quantum Materials Database", "space_group": "I4mm", "cell": {"a": 3.914, "c": 15.129}, "sites": [["Sc", "2a", 0, 0, 0], ["Sc", "2a", 0, 0, 0.3537], ["Ti", "4b", 0, 0.5, 0.1652], ["Sb", "2a", 0, 0, 0.8039], ["As", "2a", 0, 0, 0.5394]]}}, "notes_on_the_results": {"notes": ["Through its 4 As, Sc1 shares edges with 4 Sc, and corners with 8 Sc (Sc–As–Sc 78 to 156°). Through its 1 As, Sc2 shares corners with 4 Sc (Sc–As–Sc 78°). That count leaves out Ti and Sb.", "The formation energy is relative to hcp Sc (ferromagnetic in r²SCAN, unlike the real metal; the moments lower that metal by about 40 meV per Sc atom), ω-Ti (lower in r²SCAN than its usual form), rhombohedral Sb and black As (not its usual form).", "In its magnetic order, a distortion shifts atoms by up to 0.03 Å, which is averaged out in the structure that is given."]}, "run_times": {"relaxation_and_ground_state": ["The learned potential PET-MAD, first guess at the structure, which DFT may not use (6 atoms): 13 s on 4 vCPUs (Intel Xeon).", "r²SCAN single point, 7 runs: from 8 s (6 atoms, 72 k-points, spin-polarised) to 34 s (6 atoms, 800 k-points, spin-polarised) on 4 vCPUs (AMD EPYC), summing to 2.3 min.", "r²SCAN single point, 9 runs (spin-polarised): from 16 s (12 atoms, 200 k-points, light settings) to 2.4 min (24 atoms, 200 k-points) on 16 vCPUs (AMD EPYC), summing to 9.7 min.", "r²SCAN relaxation, 3 runs (spin-polarised, 5 steps): from 16 s (6 atoms, 400 k-points) to 2.1 min (24 atoms, 100 k-points) on 16 vCPUs (AMD EPYC), summing to 2.9 min.", "r²SCAN single point, 2 runs (spin-polarised, light settings): 93 s (6 atoms, 400 k-points) and 2.5 min (12 atoms, 196 k-points) on 4 vCPUs (AMD EPYC).", "r²SCAN single point with band energies (24 atoms, 200 k-points, bands at 168 k-points, spin-polarised): 5.1 min on 16 vCPUs (AMD EPYC).", "r²SCAN single point with density of states (24 atoms, 45 k-points, 360-point k-mesh for the density of states, spin-polarised): 1.9 min on 16 vCPUs (AMD EPYC).", "r²SCAN+SOC single point with density of states (24 atoms, 45 k-points, 360-point k-mesh for the density of states): 3.4 min on 16 vCPUs (AMD EPYC).", "Together these used 6.6 vCPU-hours."]}}